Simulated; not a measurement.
{"title": "Sn in place of Ge, by its depth in H-covered Ge(111)", "sort": "surface segregation", "process": "epitaxy on Ge from the vapour, or its doping, pretreatment or contamination", "equation": "Sn (deep) + Ge (shallow) → Sn (shallow) + Ge (deep)", "surface": "H-covered Ge(111): unreconstructed. Each dangling bond bears H.", "series": [{"series": "surface segregation, as the dopant changes (crystal: Ge; face: (111); cover: H)", "what_changes": "the dopant", "here": "Sn"}, {"series": "surface segregation, as the crystal changes (dopant: Sn; face: (111); cover: H)", "what_changes": "the crystal", "here": "Ge"}, {"series": "surface segregation, as the face changes (dopant: Sn; crystal: Ge; cover: H)", "what_changes": "the face", "here": "(111)"}], "method": {"slab": "The slab has 12 atomic layers, and was built at the bulk's r²SCAN+rVV10 lattice constants. Its lowest two layers are held, as is the underside's ending of H. The top's reconstruction and cover were chosen, and weren't tested against others. The dopant was relaxed from the lattice's sites. No other form, such as an interstitial, was searched for. For this record DFT relaxed all but the 27 held atoms of the slab's 126 (SnGe₁₀₇H₁₈), in a periodic cell of 12.00 by 12.00 Å at 120° (1.25 nm²) that is 32.5 Å high.", "dft": "Plane-wave PAW DFT in our DFT code, with a cutoff of 510 eV (around which the plane waves fade out), a 2×2 mesh of k-points shifted from Γ by 0.5 and 0.5 of a step, Gaussian smearing of 0.02 eV and a dipole correction. Structures were converged on r²SCAN+rVV10's own forces, to 0.03 eV/Å unless a doubt says otherwise, by our optimiser, in which a learned potential only chooses the next point. Each energy is then a single point with a search for lower electronic states, magnetic ones included. The values in HSE06-D3(BJ), rev-vdW-DF2 and RPBE are such single points on r²SCAN+rVV10's structures, and not those methods' own minima or saddles. RPBE has no dispersion term, so can put a state that dispersion binds, as it does a large adsorbed molecule, far too high.", "search": "Each slab was relaxed by DFT from the built lattice, with no search for rebuilt forms, so a lower form may exist."}, "known_errors": ["This sort of step missed our check against measurements. Against 6 measured segregation enthalpies on Si(001) and Ge(001), r²SCAN+rVV10 was off by 0.29 eV on average (53% of their mean size), and too low in 4. On the same structures the error was 0.30 eV (53%) in HSE06-D3(BJ), 0.26 eV (47%) in rev-vdW-DF2, 0.28 eV (51%) in RPBE. Of 9 differences over 0.3 eV between those cases, r²SCAN+rVV10 had the right sign in 8, and was off by 0.39 eV (72%) on average. The references are all one laboratory's, from growth that may not have reached equilibrium, and no compound was checked.", "On our structures, mostly of non-metals, VASP's single points repeated 133 of r²SCAN+rVV10's barriers to 0.008 eV on average (1% of their mean size), and 159 reaction energies to 0.012 eV (1%). A finer k-mesh moved such values by under 0.01 eV on average (under 1%), and by 0.17 eV at most.", "Segregation energies can depend more on the k-mesh than that average, where the dopant gives a carrier. A dopant can also give its carrier to the surface's own states, and its energy then needn't have levelled off by the deep reference's layer.", "Energies are electronic ones, extrapolated to no smearing, with no zero-point, thermal or entropy terms and no spin–orbit coupling. They hold for this slab and coverage, and the slab's size wasn't varied for this case."], "values": [{"quantity": "segregation energy to the top atomic layer", "definition": "The neutral slab's energy with the Sn atom there, less that with it in the eighth atomic layer, so it's negative where the shallower site is favoured. There is one Sn atom to 125 Å² of the face, so neither state is the dilute bulk's. In a covered site the Sn atom starts bonded to that site's H.", "eV": {"r²SCAN+rVV10": 0.08, "HSE06-D3(BJ)": 0.11, "rev-vdW-DF2": 0.07, "RPBE": 0.08}, "agreement": "The slab's 3 methods with dispersion agree on the sign, and span 0.04 eV. RPBE, without dispersion, has the same sign as r²SCAN+rVV10."}, {"quantity": "segregation energy to the second atomic layer", "definition": "As for the value before, at this site.", "eV": {"r²SCAN+rVV10": -0.03, "HSE06-D3(BJ)": 0.01, "rev-vdW-DF2": -0.02, "RPBE": -0.02}, "agreement": "The slab's 3 methods with dispersion lie on both sides of zero, and span 0.04 eV."}, {"quantity": "segregation energy to the third atomic layer", "definition": "As for the value before, at this site.", "eV": {"r²SCAN+rVV10": -0.04, "HSE06-D3(BJ)": -0.04, "rev-vdW-DF2": -0.04, "RPBE": -0.04}, "agreement": "The slab's 3 methods with dispersion agree on the sign, and span 0.00 eV. RPBE, without dispersion, has the same sign as r²SCAN+rVV10."}, {"quantity": "segregation energy to the fourth atomic layer", "definition": "As for the value before, at this site.", "eV": {"r²SCAN+rVV10": -0.01, "HSE06-D3(BJ)": -0.01, "rev-vdW-DF2": -0.01, "RPBE": -0.01}, "agreement": "The slab's 3 methods with dispersion agree on the sign, and span 0.00 eV."}], "states": {"about": "All of these are r²SCAN+rVV10's, unless a key names another method. An atom's number is its place in the cell, and a bonded neighbour is any atom within about 1.3 times the sum of the covalent radii, which at a saddle can be a mere contact. Bader's charges are left out where their basins were doubtful, and on a slab with covalent bonds between like atoms, where their signs can mislead. Löwdin's are on another scale, and are too positive by the electrons that their orbitals miss, as their mean shows. A slab's gap and edges are those of the whole thin slab at its k-points, surface states and underside included, so they aren't the material's own. Those points omit Γ, so they can overstate even the slab's gap, and serve only to compare states. The dipole is the whole cell's, and is positive where its positive end is on top.", "each": [{"state": "Sn in the top atomic layer", "formula": "SnGe₁₀₇H₁₈", "forms_relaxed_by_dft": 1, "bonded_neighbours_Å": {"Sn5": "H125 1.72, Ge14 2.58, Ge18 2.58, Ge17 2.58"}, "loewdin_charges_e": {"Sn5": 0.34, "mean of all atoms": 0.03}, "gap_eV": {"r²SCAN+rVV10": 1.11, "HSE06-D3(BJ)": 1.45}, "band_edges_from_the_vacuum_eV": {"r²SCAN+rVV10": {"highest_filled": -4.57, "lowest_empty": -3.46}, "HSE06-D3(BJ)": {"highest_filled": -4.73, "lowest_empty": -3.27}}, "dipole_e_Å": -0.01, "positions_Å": "Sn5 2.02 5.76 24.81; Ge14 2.02 3.37 23.85; Ge17 -0.06 6.96 23.85; Ge18 4.09 6.96 23.85; H125 2.02 5.76 26.53"}, {"state": "Sn in the second atomic layer", "formula": "SnGe₁₀₇H₁₈", "forms_relaxed_by_dft": 1, "bonded_neighbours_Å": {"Sn14": "Ge1 2.57, Ge5 2.57, Ge2 2.57, Ge23 2.62"}, "loewdin_charges_e": {"Sn14": 0.26, "mean of all atoms": 0.03}, "gap_eV": {"r²SCAN+rVV10": 1.11, "HSE06-D3(BJ)": 1.46}, "band_edges_from_the_vacuum_eV": {"r²SCAN+rVV10": {"highest_filled": -4.55, "lowest_empty": -3.44}, "HSE06-D3(BJ)": {"highest_filled": -4.71, "lowest_empty": -3.25}}, "dipole_e_Å": 0.01, "positions_Å": "Ge1 -0.12 2.22 24.74; Ge2 4.16 2.22 24.74; Ge5 2.02 5.92 24.74; Sn14 2.02 3.45 24.02; Ge23 2.02 3.46 21.40"}, {"state": "Sn in the third atomic layer", "formula": "SnGe₁₀₇H₁₈", "forms_relaxed_by_dft": 1, "bonded_neighbours_Å": {"Sn23": "Ge28 2.58, Ge32 2.58, Ge31 2.58, Ge14 2.61"}, "loewdin_charges_e": {"Sn23": 0.24, "mean of all atoms": 0.03}, "gap_eV": {"r²SCAN+rVV10": 1.09, "HSE06-D3(BJ)": 1.44}, "band_edges_from_the_vacuum_eV": {"r²SCAN+rVV10": {"highest_filled": -4.54, "lowest_empty": -3.45}, "HSE06-D3(BJ)": {"highest_filled": -4.69, "lowest_empty": -3.25}}, "dipole_e_Å": 0.01, "positions_Å": "Ge14 2.02 3.45 24.12; Sn23 2.02 3.46 21.51; Ge28 2.02 1.05 20.57; Ge31 -0.07 4.66 20.57; Ge32 4.10 4.66 20.57"}, {"state": "Sn in the fourth atomic layer", "formula": "SnGe₁₀₇H₁₈", "forms_relaxed_by_dft": 1, "bonded_neighbours_Å": {"Sn31": "Ge26 2.58, Ge22 2.58, Ge23 2.58, Ge40 2.59"}, "loewdin_charges_e": {"Sn31": 0.25, "mean of all atoms": 0.03}, "gap_eV": {"r²SCAN+rVV10": 1.09, "HSE06-D3(BJ)": 1.44}, "band_edges_from_the_vacuum_eV": {"r²SCAN+rVV10": {"highest_filled": -4.54, "lowest_empty": -3.45}, "HSE06-D3(BJ)": {"highest_filled": -4.7, "lowest_empty": -3.26}}, "dipole_e_Å": 0.01, "positions_Å": "Ge22 -2.08 3.40 21.49; Ge23 2.12 3.40 21.49; Ge26 0.02 7.03 21.49; Sn31 0.02 4.61 20.61; Ge40 0.01 4.61 18.03"}, {"state": "Sn in the eighth atomic layer", "formula": "SnGe₁₀₇H₁₈", "forms_relaxed_by_dft": 1, "bonded_neighbours_Å": {"Sn68": "Ge59 2.57, Ge55 2.57, Ge56 2.58, Ge77 2.58"}, "loewdin_charges_e": {"Sn68": 0.25, "mean of all atoms": 0.03}, "gap_eV": {"r²SCAN+rVV10": 1.08, "HSE06-D3(BJ)": 1.43}, "band_edges_from_the_vacuum_eV": {"r²SCAN+rVV10": {"highest_filled": -4.53, "lowest_empty": -3.45}, "HSE06-D3(BJ)": {"highest_filled": -4.68, "lowest_empty": -3.25}}, "dipole_e_Å": 0.01, "positions_Å": "Ge55 -0.09 2.25 14.95; Ge56 4.11 2.25 14.95; Ge59 2.01 5.88 14.95; Sn68 2.01 3.46 14.09; Ge77 2.00 3.46 11.51"}]}, "run_times": ["r²SCAN+rVV10 relaxation in our DFT code, with the learned potential PET-MAD choosing the steps, 5 runs (126 atoms): 161 to 248 s each on 16 vCPUs (Intel Xeon 6975P-C).", "r²SCAN+rVV10 single point in our DFT code, with a search for lower electronic states, 5 runs (126 atoms): 357 to 554 s each on 16 vCPUs (AMD EPYC, Intel Xeon, Intel Xeon 6975P-C).", "rev-vdW-DF2 single point in our DFT code, with a search for lower electronic states, 5 runs (126 atoms): 297 to 513 s each on 16 vCPUs (AMD EPYC, Intel Xeon).", "RPBE single point in our DFT code, with a search for lower electronic states, 5 runs (126 atoms): 317 to 750 s each on 16 vCPUs (AMD EPYC, Intel Xeon).", "HSE06-D3(BJ) single point in our DFT code, with a search for lower electronic states, 5 runs (126 atoms): 1,265 to 2,288 s each on 32 vCPUs (AMD EPYC 9755, Intel Xeon)."]}